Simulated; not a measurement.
{"formula": "Cs2GaTiBr6", "space_group": "Immm", "property": "magnetic ground state among collinear orders", "method": {"name": "r²SCAN+U+rVV10 (U = 1.4 eV on Ti)", "program": "dft", "known_error": "On oxides and halides with a U in our tests, it told rightly whether a magnet has a net moment or is an antiferromagnet in 158 of 184, missed measured ordered moments by 0.3 μB on average, and gave an order to 10 of 11 that really have none. Its competing phases and elements may have used any of our builds. Put on one zero, their energies agreed within 0.13 meV per atom in nine of ten, but about one magnetic run in fifty ended in another state."}, "notes": ["The moments are spins alone, and a site's is that within a sphere whose radius is about 0.4 of its atom's shortest bond.", "In our tests on five chlorides and bromides, the gap in r²SCAN with a U was up to 1.5 eV too narrow.", "A U can give moments to a compound with one d electron that really has none, as it does the metal SrVO₃, and VO₂, whose ions really pair.", "With a U, an order of the d orbitals can distort a crystal far more than it really does."], "caution": "Some of these results are doubtful; see the notes after them.", "structure": {"cell": {"a": 7.78, "b": 7.827, "c": 11.083}, "sites": [["Cs", "4i", 0, 0, 0.2506], ["Ga", "2b", 0, 0.5, 0.5], ["Ti", "2d", 0.5, 0, 0.5], ["Br", "4j", 0.5, 0, 0.2642], ["Br", "8n", 0.2336, 0.2645, 0]], "relaxed_in": "r²SCAN+U+rVV10 (U = 1.4 eV on Ti)", "starting_structure": "a calculated one from the Alexandria database"}, "values": {"magnetic_order": "antiferromagnetic", "kind_of_order_is_decided_in_this_method": true, "net_moment_μB_per_formula_unit": 0.0, "site_moments_μB": {"Ti": [0.9, -0.9]}, "list_of_orders": [{"order": "the ground state's order (spins opposed in none of the Ti–Ti pairs at 7.78 Å and half at 7.82 Å)", "energy_meV_per_magnetic_atom": -1.4}, {"order": "spins opposed in all of the Ti–Ti pairs at 7.78 Å and half at 7.82 Å", "energy_meV_per_magnetic_atom": -0.3}, {"order": "spins opposed in none of the Ti–Ti pairs at 7.78 Å and all at 7.82 Å", "energy_meV_per_magnetic_atom": -0.1}, {"order": "parallel spins", "energy_meV_per_magnetic_atom": 0}]}, "ground_state": {"method": "r²SCAN+U+rVV10", "program": "dft", "energy_above_hull_meV_per_atom": 54}, "notes_on_the_results": {"notes": ["By their coarse meshes of k-points, the list's energies can be several meV off.", "The crystal's structure is within 0.1 Å of space group Fm-3m.", "The crystal's relaxation began in space group Fm-3m with 10 atoms in the primitive cell, and didn't keep that symmetry.", "Spins are parallel out to 7.78 Å, and opposed in 3/5 of the Ti–Ti pairs at 7.82 Å and in all at 11.04 Å. The spins form alternating (011) layers, 6.4 Å apart. In the usual cubic axes of the undistorted crystal, they are (111) layers. With its spins parallel, the net moment is 1.00 μB per formula unit, which counts the spin outside the spheres too. The spins lie 7.8 Å or more apart and hardly couple, so they would be paramagnetic at all but the lowest temperatures.", "This is the lowest state found from five collinear starts. The list's distances and energies, per Ti, are from rougher runs with fewer k-points, on the structure relaxed from parallel spins. With the full k-points, and relaxed only where that promised a gain, this state lies 1.2 meV per Ti below parallel spins. Relaxing this order promised next to no gain, so its structure is the one to which the parallel start relaxed. The list leaves out the state without moments, which lies at +938.", "The electrons with a U may settle in several states, and this is the lowest that a search found in this cell. The orbitals with a U have less symmetry than the starting structure, and the atoms were free to follow. A run that starts from free atoms' orbitals, with high parallel spins, ends instead in a metal. That lies 61 meV per atom above the lowest state that a search of the orbitals finds, with both on a starting guess that a learned potential had relaxed and DFT hadn't."]}}